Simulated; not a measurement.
{"formula": "Ca2CoSi2O7", "space_group": "P-42_1m", "property": "magnetic ordering temperature, exchange couplings and magnons", "method": {"name": "r²SCAN+U (U = 2.3 eV on Co) fit to collinear orders' energies, with a classical Monte Carlo", "program": "The DFT code and UppASD 6.0.2", "known_error": "On oxides and fluorides with a U it was mostly too low, and came within a quarter of the measured ordering temperature for 7 of 9 in our first test but only 1 of 11 in a second, where it gave 0.1 to 2 times the measured one, and it was far too high for a ferromagnetic iodide."}, "notes": ["The couplings are from the energies of collinear orders, with the relaxed crystal held. 14 runs were made, in cells of up to 48 atoms. The k-meshes have 16 to 45 points.", "The magnons are from linear spin-wave theory without anisotropy.", "The Curie–Weiss temperature is much rougher than an ordering temperature, and can have the wrong sign where couplings compete.", "A coupling's neighbours are the number of such pairs that an atom of its first site has, on average.", "With the same couplings, quantum spins S would have mean-field and Curie–Weiss temperatures (S + 1)/S times as large as these classical ones.", "With a U the couplings and magnons may still be too strong. Classical spins order too low, which can hide that in the temperature.", "The remaining notes are on the crystal's structure and ground state.", "In our tests on oxides, the gap in r²SCAN with a U missed measured ones by 0.5 eV on average, and was about as often too wide as too narrow.", "r²SCAN+U can choose the wrong magnetic order, or give one to a crystal that really has none."], "caution": "Some of these results are doubtful; see the notes after them.", "structure": {"cell": {"a": 7.832, "c": 5.003}, "sites": [["Ca", "4e", 0.1692, 0.6692, 0.4992], ["Co", "2a", 0, 0, 0], ["Si", "4e", 0.3592, 0.8592, 0.0699], ["O", "2c", 0, 0.5, 0.8147], ["O", "4e", 0.3571, 0.8571, 0.7506], ["O", "8f", 0.0817, 0.1863, 0.7755]], "relaxed_in": "r²SCAN+U (U = 2.3 eV on Co)", "starting_structure": "a calculated one from the Materials Project"}, "values": {"neel_temperature_K": 6.7, "mean_field_temperature_K": 13, "curie_weiss_temperature_K": -13, "model_keeps_the_order": true, "magnon_bandwidth_meV": 2.3, "fastest_magnon_speed_km_per_s": 1.3, "slowest_magnon_speed_km_per_s": 0.15, "mean_spins_with_what_they_induce_μB": {"Co": 3.0}, "chief_couplings": [{"pair": "Co–Co", "distance_Å": 5.0, "neighbours": 2, "spins": "parallel", "J_meV": 0.01}, {"pair": "Co–Co", "distance_Å": 5.54, "neighbours": 4, "spins": "opposed", "J_meV": -0.84}, {"pair": "Co–Co", "distance_Å": 7.46, "neighbours": 8, "spins": "opposed", "J_meV": 0.0}, {"pair": "Co–Co", "distance_Å": 7.83, "neighbours": 4, "spins": "parallel", "J_meV": 0.0}]}, "measured": ["The measured magnetic order is antiferromagnetic, k = (0, 0, 0), at 3.5 K, by neutron diffraction, on a powder (Soda et al., arXiv:1703.05476, 2017).", "The measured Néel temperature is 6 K (quoted by Soda et al., arXiv:1703.05476, 2017).", "A real order can be non-collinear, or repeat over a longer distance than any of the few arrangements that are calculated."], "ground_state": {"method": "r²SCAN+U", "program": "dft", "energy_above_hull_meV_per_atom": 15, "magnetic_order": "antiferromagnetic"}, "notes_on_the_results": {"notes": ["They are fitted to E = −Σ J e·e over pairs of unit vectors, so a positive J favours parallel spins. There are 5 couplings, out to 9.3 Å, which take in those of longer bonds. Of the couplings, 1 is too small to tell from none, and taken as none. The fit misses the energies by 0.00 meV per spin, where those energies span 3.4 meV per spin.", "All of one atom's couplings add up to: Co +3.37 meV. In such a sum each counts as positive where it favours this order. In the model, parallel spins lie 3.4 meV per spin above this order, with the structure held.", "In the model this order is stable against every small turn, so no spiral, canting or other order lies lower.", "Its layers or chains are hardly coupled, or their couplings cancel, and a lone layer or chain of such spins never quite orders. So the Monte Carlo's figure is only an estimate: the temperature at which the order spreads across the finite sample that was simulated, or across one of its layers. Whether and where the real crystal orders would depend on its anisotropy and on quantum fluctuations, which are left out."]}, "run_times": {"this_property": ["r²SCAN+U single point, 3 runs (spin-polarised): from 66 s (24 atoms, 45 k-points) to 2.9 min (48 atoms, 16 k-points) on 4 vCPUs, summing to 5.3 min.", "r²SCAN+U single point, 11 runs (48 atoms, spin-polarised): from 22 s (16 k-points) to 70 s (3×3×3 k-mesh) on 16 vCPUs, summing to 7.9 min.", "UppASD, classical Heisenberg Monte Carlo temperature scan with the model's ground state and spin waves (2 spins and 18 couplings per cell, supercells of some thousands of spins): 18 s on 16 vCPUs (Intel Xeon).", "Together these used 2.5 vCPU-hours."]}}